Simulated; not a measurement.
{"property": "core-level binding energies and their shifts (XPS)", "surface": "bare Mo(110)", "species": "HfF4 (hafnium tetrafluoride), adsorbed whole. Its Hf is bonded to 1 Mo of the surface; 3 of its F are each bonded to 1 Mo of the surface.", "structure_from": "r²SCAN+rVV10 in our DFT code relaxed it, after a search with a learned potential. It's the lowest structure found in which the adsorbate stays whole, and its reactions, which may lead lower, weren't searched for. In that functional it lies at -2.01 eV from the clean slab and the free adsorbate.", "series": ["Core levels after adsorption of compounds of Hf on bare Mo(110), changing the ligands", "Core levels after adsorption of the compounds MF4 on bare Mo(110), changing the central atom M", "Core levels after adsorption of HfF4 on the close-packed faces of bare metals, changing the metal", "Core levels after adsorption of HfF4 on the metals, nitrides and oxides that meet in selective deposition, changing the surface"], "slab": "The slab was cut from the bulk crystal, with 4 atomic layers. The lowest 2 are held at the bulk's places. Here its cell has 64 Mo, Hf and 4 F in all, on 1.12 nm², which makes 0.89 of the added species per nm².", "definition": "A binding energy is the energy that takes one electron out of that atom's core shell, with the other electrons relaxed and the nuclei held, as in the main line of an X-ray photoelectron spectrum (XPS). It counts from the Fermi level. For a shift from a gas, the clean face's work function is added. A shift is this line less the other, so that a positive one is a higher binding energy. Its initial-state part is the change in the depth of the shell's Kohn–Sham level without a hole, and its final-state part is the rest, which is negative where the hole is better screened. Satellites, multiplets and vibrations are left out.", "method": "Plane-wave PAW DFT in VASP 6.6.1, in r²SCAN, RPBE and PBEsol, all on that one structure, with a cutoff of 450 eV, real-space projectors, Gaussian smearing of 0.15 eV, a Γ-centred 3×3 mesh, and the Coulomb kernel cut off across the vacuum. The PAW files are Mo_sv, Hf_sv_GW and F. Each energy is the difference of two self-consistent total energies, with and without the hole (ΔSCF). The hole is spherical and has no spin, and the rest of the core is frozen. The runs have no spin. The electron goes to the Fermi level. Our own classical correction, for a charge and its mirror image with the calculated dipole, takes out the repulsion of the hole's periodic images. Charges are Bader's, from critic2, and count the hole's own. They're only a rough guide to a shift, since a hole makes its atom's basin swell, and the border between two atoms of one element moves easily. So a species' gain of Bader electrons overstates what the hole draws from the slab, most of all where its atom is bonded to the surface. A bond here is a distance within about 0.4 Å of the sum of two covalent radii.", "scale": "The calculation gives only differences, so each functional is made to match one measured line of each element, which no shift depends on: Hf 4f7/2 at 14.2 eV from the Fermi level in hafnium (as given by the X-Ray Data Booklet); F 1s at 694.31 eV in HF gas (as given by Beach, 1985); Mo 3d5/2 at 227.9 eV from the Fermi level in molybdenum (as given by the X-Ray Data Booklet).", "known_errors": "Our lab check was on faces of metals, clean and with atoms or small molecules. r²SCAN missed 19 measured shifts of the substrate's own top atoms by 0.07 eV on average, or 20% of their mean size (RPBE by 0.06 eV and PBEsol by 0.06 eV), and by 0.1 at most, and had the right sign in 15 of the 15 of 0.2 eV or more. It missed 34 binding energies by 0.20 eV on average, or 0.05% (RPBE by 0.26 eV and PBEsol by 0.27 eV), and by 0.7 at most. In a change of those from one species or surface to another it missed by 0.29 eV, or 23% of the changes' mean size. That met our own marks. It had no case like this one, with such a species on this sort of substrate, so these values' errors may be larger. A transition metal's own line in a compound is less sure: r²SCAN missed 6 measured shifts of Ti, Cr, Fe and Co between gases by 0.45 eV on average, or 18% (HSE06 by 0.30 eV). The scale of Hf is set in a metallic crystal, and carries over to other materials less well. On such scales r²SCAN's binding energies of gases were off from measurements by -0.1 to +0.1 eV for Sn, -1.2 to -0.3 eV for Ti, -1.1 to -0.3 eV for Cr, +0.3 to +0.4 eV for Fe and +0.2 to +0.9 eV for Co (at most 0.3%), and no other element was tested. A distance between such a line and another element's has that error too, and shifts between like compounds should be surer. On the molecules by which we chose the PAW files, r²SCAN's shifts differed on average from those of all-electron PySCF, whose whole core relaxes, by 0.04 eV for Hf (2%; 3 molecules; 0.25 eV in the final-state part alone), 0.03 eV for F (3%; 8 molecules; 0.01 eV in the final-state part alone) and 0.17 eV for Mo (3%; 4 molecules; 0.04 eV in the final-state part alone). In tests on Al, Cu or Ru, a line moved by 0.02 eV on average and 0.07 at most with the holes twice as far apart, at the same coverage (6 holes, in PBEsol); by 0.01 eV on average and 0.02 at most with a finer k-mesh (6 holes, in PBEsol); by 0.04 eV on average and 0.14 at most with a cutoff of 600 eV and exact projectors (6 holes, in r²SCAN). At the top of a tall species the holes' distance moved one by 0.11 eV. No thicker slab of a metal was tested. No shift of a surface species from a free molecule was checked against measurements, and such a one also has the error of the face's vacuum level. The lines are for this coverage, and include the field of the species in the other cells. In three PBEsol tests outside metals, a quarter of the coverage moved a line by 0.14 to 0.37 eV, or 14 to 27% of the species' change to the vacuum level. A line also depends on its structure: bonds 0.02 Å shorter moved one molecule's Hf 4f by 0.22 eV.", "substrate": {"about": "Its own lines are of a hole in a supercell of 64 atoms of the bulk crystal, at the slab's calculated lattice. The scales' crystals have lattices of their own, so even a pure metal's line can differ a little from the one that sets its scale.", "binding_energy_eV": {"Mo 3d5/2": {"r²SCAN": 227.9, "RPBE": 227.9, "PBEsol": 227.9}}, "clean_face's_work_function_eV": {"r²SCAN": 4.63, "RPBE": 4.45, "PBEsol": 4.74}, "work_function_with_the_species_in_r²SCAN_eV": 4.93}, "lines": [{"line": "Hf 4f7/2", "atom": "Hf1", "which_is": "Hf in HfF4, bonded to 4 F, and to Mo of the surface", "atoms_like_it_with_itself": 1, "bond_lengths_ang": {"F": [1.9, 2.04, 2.04, 2.04], "surface Mo": [2.8]}, "height_over_the_clean_face's_outermost_heavy_atom_ang": 2.4, "binding_energy_eV": {"r²SCAN": 15.79, "RPBE": 15.68, "PBEsol": 15.6}, "shifts": [{"from": "free HfF4's Hf bonded to 4 F", "eV": {"r²SCAN": -4.78, "RPBE": -4.68, "PBEsol": -4.51}, "initial-state_part_in_r²SCAN_eV": -0.65, "final-state_part_in_r²SCAN_eV": -4.13}], "in_r²SCAN": {"bader_charge_without_and_with_the_hole_e": [2.23, 1.9], "species'_gain_of_bader_electrons_with_the_hole": 1.19, "correction_for_the_hole's_images_already_included_eV": 0.0}}, {"line": "F 1s", "atom": "F2", "which_is": "F in HfF4, bonded to Hf, and to Mo of the surface", "atoms_like_it_with_itself": 3, "bond_lengths_ang": {"Hf": [2.04], "surface Mo": [2.19]}, "height_over_the_clean_face's_outermost_heavy_atom_ang": 2.3, "binding_energy_eV": {"r²SCAN": 684.77, "RPBE": 684.7, "PBEsol": 684.79}, "shifts": [{"from": "free HfF4's F bonded to Hf", "eV": {"r²SCAN": -3.19, "RPBE": -3.27, "PBEsol": -3.08}, "initial-state_part_in_r²SCAN_eV": -0.05, "final-state_part_in_r²SCAN_eV": -3.14}], "in_r²SCAN": {"bader_charge_without_and_with_the_hole_e": [-0.75, -0.05], "species'_gain_of_bader_electrons_with_the_hole": 0.54, "correction_for_the_hole's_images_already_included_eV": -0.01}}, {"line": "F 1s", "atom": "F3", "which_is": "F in HfF4, bonded to Hf", "atoms_like_it_with_itself": 1, "bond_lengths_ang": {"Hf": [1.9]}, "height_over_the_clean_face's_outermost_heavy_atom_ang": 3.9, "binding_energy_eV": {"r²SCAN": 684.64, "RPBE": 684.63, "PBEsol": 684.64}, "shifts": [{"from": "free HfF4's F bonded to Hf", "eV": {"r²SCAN": -3.33, "RPBE": -3.35, "PBEsol": -3.24}, "initial-state_part_in_r²SCAN_eV": -0.91, "final-state_part_in_r²SCAN_eV": -2.42}], "in_r²SCAN": {"bader_charge_without_and_with_the_hole_e": [-0.7, 0.02], "species'_gain_of_bader_electrons_with_the_hole": 0.74, "correction_for_the_hole's_images_already_included_eV": -0.11}}, {"line": "Mo 3d5/2", "atom": "Mo4", "which_is": "surface Mo bonded to 10 Mo, and to F of the species", "atoms_like_it_with_itself": 3, "bond_lengths_ang": {"Mo": "2.68 to 3.20", "species F": [2.19]}, "height_over_the_clean_face's_outermost_heavy_atom_ang": 0.1, "binding_energy_eV": {"r²SCAN": 227.98, "RPBE": 227.95, "PBEsol": 227.96}, "shifts": [{"from": "the substrate's own line", "eV": {"r²SCAN": 0.09, "RPBE": 0.05, "PBEsol": 0.06}, "initial-state_part_in_r²SCAN_eV": 0.24, "final-state_part_in_r²SCAN_eV": -0.15}], "in_r²SCAN": {"bader_charge_without_and_with_the_hole_e": [0.24, -0.19], "range_of_the_like_atoms'_initial-state_shifts_from_this_one_eV": [-0.18, 0.0], "correction_for_the_hole's_images_already_included_eV": 0.0}}, {"line": "Mo 3d5/2", "atom": "Mo5", "which_is": "surface Mo bonded to 10 Mo, and to Hf of the species", "atoms_like_it_with_itself": 1, "bond_lengths_ang": {"Mo": "2.61 to 3.26", "species Hf": [2.8]}, "height_over_the_clean_face's_outermost_heavy_atom_ang": -0.1, "binding_energy_eV": {"r²SCAN": 227.39, "RPBE": 227.4, "PBEsol": 227.4}, "shifts": [{"from": "the substrate's own line", "eV": {"r²SCAN": -0.51, "RPBE": -0.5, "PBEsol": -0.49}, "initial-state_part_in_r²SCAN_eV": -0.49, "final-state_part_in_r²SCAN_eV": -0.02}], "in_r²SCAN": {"bader_charge_without_and_with_the_hole_e": [-0.32, -0.78], "correction_for_the_hole's_images_already_included_eV": 0.0}}], "agreement_of_the_functionals": {"shifts_whose_sign_they_agree_on": 4, "shifts_whose_sign_they_disagree_on": 0, "other_shifts_within_0.1_eV_of_zero_in_one_or_more": 1, "their_mean_span": "0.12 eV, or 5% of the shifts' mean size"}, "clean_face's_top_atoms'_binding_energies_in_r²SCAN_eV": ["Mo bonded to 10 Mo, 0.0 Å deep: 227.71", "Mo bonded to 14 Mo, 2.1 Å deep: 228.03"], "structure": {"about": "In Å, with z along the outward normal. The atoms with lines are numbered, and the rest of the species and the slab's nearest atoms follow.", "cell_ang": [[10.891, 0.0, 0.0], [-3.63, 10.268, 0.0], [0.0, 0.0, 21.0]], "atoms": ["Hf1 0.00 0.00 0.00", "F2 1.41 -1.47 -0.14", "F3 0.69 0.98 1.47", "Mo4 1.62 -1.61 -2.31", "Mo5 0.70 1.00 -2.52", "F -1.17 -1.66 -0.25", "F -1.85 0.84 -0.14", "Mo -1.18 -1.66 -2.41", "Mo -2.06 0.99 -2.31", "Mo 1.60 2.26 -4.62", "Mo -0.25 -0.35 -4.57", "Mo 4.30 -1.61 -2.45", "Mo -0.23 3.52 -2.42", "Mo 3.40 0.96 -2.42", "Mo 2.48 -4.20 -2.44", "Mo 2.49 -0.34 -4.57", "Mo 0.66 -2.89 -4.56", "Mo -1.15 2.23 -4.58", "Mo 2.47 3.50 -2.46", "Mo 3.38 -2.89 -4.56", "Mo -0.24 -4.21 -2.46", "Mo 7.00 -1.63 -2.46"]}, "run_times": ["the ground state of a slab in VASP, in PBEsol and then RPBE and then r²SCAN (69 atoms): 3,179 s on 16 vCPUs (AMD EPYC).", "a core hole of a slab in VASP, in PBEsol and then RPBE and then r²SCAN, 5 runs (69 atoms): 2,111 to 3,639 s each on 16 vCPUs (AMD EPYC)."]}